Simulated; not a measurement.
{"formula": "GaCrRhO6", "space_group": "P4_2nm", "property": "magnetic moments under pressure", "method": {"name": "r²SCAN, from cells of slightly less and more volume with the shape and atoms relaxed, at 0 K", "program": "dft", "known_error": "In our tests of r²SCAN on three strongly magnetic metals, the net moment's fall with pressure was within 12% of the measured one in two of them, but three times too small in YFe₂, and in 29 crystals whose d ln m/d ln V was 1 or more, another meta-GGA found no magnetic order in half, and typically differed by a factor of two in the rest."}, "notes": ["The remaining notes are on the crystal's structure and ground state.", "Without a U, r²SCAN can turn an insulating oxide or halide with moments into a metal.", "r²SCAN can give a metal moments that are too large, or that the real one lacks, and can choose the wrong order."], "caution": "The crystal's structure or ground state is in some doubt; see the notes after the results.", "structure": {"cell": {"a": 4.471, "c": 8.942}, "sites": [["Ga", "2a", 0, 0, 0], ["Cr", "2a", 0, 0, 0.3318], ["Rh", "2a", 0, 0, 0.6671], ["O", "4c", 0.1906, 0.1906, 0.4937], ["O", "4c", 0.1931, 0.1931, 0.1714], ["O", "4c", 0.2019, 0.2019, 0.834]], "relaxed_in": "r²SCAN", "starting_structure": "a calculated one from the Alexandria database"}, "values": {"log_moment_slope_with_log_volume": 1.42, "hydrostatic_bulk_modulus_GPa": 230}, "ground_state": {"method": "r²SCAN", "program": "dft", "energy_above_hull_meV_per_atom": 86, "magnetic_order": "ferrimagnetic"}, "notes_on_the_results": {"notes": ["With 2% less and more volume (steps of 0.02 in ln V), and the shape and atoms relaxed, in the same magnetic order, the pressure changes by +4.84 and −4.38 GPa, which is a bulk modulus of 230 GPa. Each 1% of volume changes a by 0.39% and c by 0.21%.", "The integral of the spin density's size, which is 0.42 μB per atom, changes by −2.84% when squeezed and by +2.85% when stretched, so d ln m/d ln V is 1.42.", "The remaining notes are on the crystal's structure and ground state.", "The ground state leaves out spin–orbit coupling, which is strong on Rh, and can change or remove the moments, and with them the order and any gap."]}, "run_times": {"this_property": ["r²SCAN relaxation in a fixed cell, 5 runs (18 atoms, 486 k-points, spin-polarised): from 24 s (3 steps) to 55 s (5 steps) on 16 vCPUs, summing to 3.6 min."]}}